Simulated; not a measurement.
{"formula": "Y6Co2Pd", "space_group": "Immm", "property": "Bader charges", "method": {"name": "r²SCAN, with Bader's analysis of the density", "program": "our DFT code", "known_error": "In our tests on over 100 crystals, our DFT code's and VASP's mean charges of an element differed by 0.01 e in the median, and by about 0.3 e at most, in perchlorates, where our DFT code's match a calculation with all the electrons."}, "notes": ["Sites are numbered by element in the order of the structure's list, and are given only where an element's atoms differ by 0.05 e or more.", "A Bader charge is not an oxidation state: in a salt it's usually smaller, and in an alloy it also counts how the atoms share the space.", "Our own script averages the atoms' charges, and gives any maximum of the density on a bond between two like atoms of a non-metal or metalloid to those atoms.", "Electrons between the atoms, as in an electride, count as an atom's unless the density has a maximum there.", "The remaining notes are on the crystal's structure and ground state.", "r²SCAN puts the magnetic metals Cr, Fe and Co too low in energy beside many of their compounds, so one that has been made can seem unstable, most of all where that element is among its competing phases.", "r²SCAN can give a metal moments that are too large, or that the real one lacks, and can choose the wrong order."], "caution": "The crystal's structure or ground state is in some doubt; see the notes after the results.", "values": {"mean_charges_e": {"Y": 1.1, "Co": -2.02, "Pd": -2.57}, "charges_of_unlike_sites_e": {"Y1": 1.19, "Y2": 0.93, "Y3": 1.18, "Co1": -2.05, "Co2": -1.99, "Pd1": -2.54, "Pd2": -2.6}, "mean_basin_volumes_Å3": {"Y": 21.1, "Co": 26.9, "Pd": 38.8}}, "structure": {"cell": {"a": 9.519, "b": 9.454, "c": 9.746}, "sites": [["Y", "8l", 0, 0.1799, 0.1711], ["Y", "8m", 0.3135, 0, 0.2504], ["Y", "8n", 0.3229, 0.2695, 0], ["Co", "4e", 0.1683, 0, 0], ["Co", "4i", 0, 0, 0.3908], ["Pd", "2b", 0, 0.5, 0.5], ["Pd", "2d", 0.5, 0, 0.5]], "relaxed_in": "r²SCAN", "starting_structure": "a calculated one from the Alexandria database"}, "ground_state": {"method": "r²SCAN", "program": "our DFT code", "energy_above_hull_meV_per_atom": 44, "magnetic_order": "ferrimagnetic", "kind_of_order_is_decided_in_this_method": false}, "notes_on_the_results": {"notes": ["The remaining notes are on the crystal's structure and ground state.", "The magnetic order is undecided, since the lowest states are too close to rank with confidence."]}, "run_times": {"this_property": ["Our DFT code, r²SCAN single point with Bader charges, 2 runs (18 atoms, 6×6×6 k-mesh, spin-polarised): 10 to 26 min each on 16 vCPUs (Intel Xeon)."]}}